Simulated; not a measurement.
{"film": "amorphous Ga–Zn oxide (Ga:Zn = 1:1)", "defect": "one added H", "method": "Plane-wave PAW DFT in VASP 6.6.1, with the potentials In_d, Ga_d_GW, Zn, O and H, at 450 eV, in a periodic amorphous cell of about 72 metal atoms, made self-consistent at the one k-point (¼, ¼, ¼). Each run begins with a rough one in PBEsol, which in a charged cell gives a BRMIX warning, as it starts from neutral atoms. Every run is a single point at a structure that r²SCAN relaxed in our DFT code, in a cell that a learned potential had quenched. A defect's structure is a minimum from a search about one site. It needn't be the lowest there, nor its charge the stable one. The cell has one defect for about 100 O, and a uniform background cancels any charge. Its O are matched to the perfect film's by the least movement, which also names any vacant site, and a distance from the defect is from the nearest of that site and its H. r²SCAN and LAK are meta-GGAs, and HSE06 is a screened hybrid. A hyperfine coupling, as ESR or ENDOR sees it, is between the cell's one unpaired electron and a nucleus, with the atoms at rest, scalar relativity and no spin–orbit coupling. It has an isotropic (Fermi contact) part and a dipolar one, and its principal values include both. The core's polarisation is included for O, and left out for the metals. The nuclear g-factors are 5.586 for ¹H, −0.758 for ¹⁷O, 1.231 for ¹¹⁵In, 1.344 for ⁶⁹Ga and 0.350 for ⁶⁷Zn, from PySCF's table. An atom's spin is that within its own sphere, so the atoms' spins add up to less than one, and H's small sphere holds only about 37% of a neutral H atom's. The spread is the share of the atoms over which the spin lies, by the participation ratio of their spins' sizes. The pattern's standard deviation is that in field of all the ESR lines together, resolved splittings included, from the couplings of all the cell's In, Ga and H, taken as those isotopes, over all directions, at a g of 2 and in a much greater field. It isn't one line's width, and where one nucleus gives most of it, ESR may see separate lines. In, Ga and Zn count as bonded to O within 2.65, 2.35 and 2.5 Å, and to H within 2.45, 2.2 and 2.25, and H to O within 1.3.", "film's_making": "The film is modelled by 8 cubic, periodic and stoichiometric cells of 162 atoms, with no surface and no hydrogen of their own. A learned potential cooled each from a melt, at 10 K/ps from 1,900 to 700 K, at no pressure. r²SCAN relaxed the cells to zero pressure, though a cube keeps a shear stress of about 1 GPa, and aged them: it put a vacancy (neutral, and +2) or a proton at each O, or a hydride beside each metal atom, relaxed, undid that and relaxed again, and kept any form that was over 0.04 eV lower with no O–O or metal–metal bond. A wider search can still find lower ones. A sputtered or ALD film isn't made so, and its structure may differ.", "known_errors": "Such a form is almost never the stable one, and many sites have none. Of about 2,100, 99% lay over the mean of the two neighbouring charges in HSE06, and a neutral H atom by 1.7 to 3.2 eV. In eight small radicals in r²SCAN, each element's largest principal values were on average within 3% of those of PySCF with all electrons. In another, whose spin lies in a p orbital of O, r²SCAN's isotropic part there was 50% too large, and HSE06's 4%. At a Zn with spin in its d shell, the core's term that is left out can exceed the isotropic coupling. In six defects' cells in r²SCAN, four k-points moved the largest isotropic coupling by at most 3%, though in three the gap closed, so a larger cell, which wasn't tried, might not hold the electron so. LAK's and HSE06's values are at r²SCAN's structure, and would differ at their own. No second code has repeated a film.", "lab_check": "Against the largest principal values at ten nuclei, of interstitial Zn in ZnSe, H in CaF₂, muonium in MgO and the radicals ZnH, GaO and InO, HSE06's median miss was 5%, with eight within 30%, which passes our bars of 15% and three quarters. r²SCAN's was 5%, and LAK's 6%. But the only Ga and In among them, in GaO and InO, were 46 and 68% too small in HSE06, 30 and 44% in r²SCAN, and 10 and 12% in LAK. We found no measured coupling of a vacancy, or in a film.", "series": "Hyperfine couplings: added H atoms in amorphous Ga–Zn oxide (Ga:Zn = 1:1)", "cell": {"name": "cell 7, site 82", "atoms_with_no_defect": "Ga36 Zn36 O90", "side_Å": 12.69, "film's_density_g/cm³": 5.17}, "charge": "0", "hydrogen_is": "H on metal", "about_this_form": ["This form is a minimum in r²SCAN, but not in HSE06. Relaxing it in HSE06 in our DFT code led to another structure, with a move of 1.7 Å and a formation energy about 1.8 eV lower, whose highest electron lies in the conduction band. All values here, HSE06's included, are at r²SCAN's structure."], "electrons": "one fewer than O²⁻, OH⁻, H⁻ and H₂ need, as with a neutral H atom or a hole on O", "energy_over_the_mean_of_the_two_neighbouring_charges'_forms_(at_−1,_the_one_that_was_searched_as_H⁻_on_metal)_in_HSE06_in_dft,_which_is_positive_if_this_form_is_never_the_stable_one_eV": 2.17, "spin's_spread": {"r²SCAN": 0.057, "LAK": 0.058, "HSE06": 0.045}, "atom_with_the_most_spin_in_its_sphere": {"r²SCAN": "H 162", "LAK": "H 162", "HSE06": "H 162"}, "nuclei,_which_are_any_H_and_the_atoms_with_the_most_spin_or_contact_density": [{"nucleus": "¹H of atom 162", "neighbours_(and_how_many_O_each_metal_has)": "Zn at 1.72 Å (5 O), Zn at 1.81 Å (4 O); nearest O at 2.49 and 2.53 Å", "spin_in_s,_p_and_d": {"r²SCAN": "0.186 0.001 0.000", "LAK": "0.185 0.000 0.000", "HSE06": "0.228 0.000 0.000"}, "isotropic_coupling_MHz": {"r²SCAN": 719, "LAK": 708, "HSE06": 864}, "principal_values_MHz": {"r²SCAN": [716, 718, 723], "LAK": [706, 708, 712], "HSE06": [860, 863, 868]}}, {"nucleus": "¹⁷O of atom 147", "neighbours_(and_how_many_O_each_metal_has)": "Ga at 1.85 Å (4 O), Zn at 2.01 Å (5 O), Zn at 2.04 Å (4 O), Zn at 2.07 Å (4 O)", "from_the_defect_Å": 2.53, "in_the_perfect_film": "Ga at 1.84 Å (4 O), Zn at 1.99 Å (5 O), Zn at 2.05 Å (4 O), Zn at 2.11 Å (4 O)", "moved_from_there_Å": 0.08, "spin_in_s,_p_and_d": {"r²SCAN": "0.004 0.107 0.000", "LAK": "0.004 0.111 0.000", "HSE06": "0.005 0.106 0.000"}, "isotropic_coupling_MHz": {"r²SCAN": -32.9, "HSE06": -32.1}, "principal_values_MHz": {"r²SCAN": [-12.3, -12.4, -74.1], "LAK": [-17.8, -18.0, -78.3], "HSE06": [-11.5, -11.6, -73.3]}}, {"nucleus": "⁶⁷Zn of atom 52", "neighbours": "O at 2.00, 2.01, 2.02, 2.19 and 2.45 Å; H at 1.72 Å; nearest metal Ga at 2.95 Å", "from_the_defect_Å": 1.72, "in_the_perfect_film": "O at 1.99, 1.99, 2.01, 2.12 and 2.47 Å; nearest metal Zn at 2.96 Å", "moved_from_there_Å": 0.14, "spin_in_s,_p_and_d": {"r²SCAN": "-0.008 0.000 0.093", "LAK": "-0.009 -0.003 0.099", "HSE06": "-0.008 0.003 0.081"}, "isotropic_coupling_MHz": {"r²SCAN": -36.4, "LAK": -38.3, "HSE06": -39.8}, "principal_values_MHz": {"r²SCAN": [-16.9, -36.2, -56.0], "LAK": [-18.0, -37.9, -59.1], "HSE06": [-20.5, -41.2, -57.7]}}, {"nucleus": "¹⁷O of atom 89", "neighbours_(and_how_many_O_each_metal_has)": "Ga at 1.84 Å (4 O), Ga at 1.84 Å (4 O), Zn at 2.03 Å (4 O)", "from_the_defect_Å": 2.49, "in_the_perfect_film": "Ga at 1.85 Å (4 O), Ga at 1.85 Å (4 O), Zn at 1.98 Å (4 O)", "moved_from_there_Å": 0.12, "spin_in_s,_p_and_d": {"r²SCAN": "0.004 0.061 0.000", "LAK": "0.004 0.062 0.000", "HSE06": "0.004 0.062 0.000"}, "isotropic_coupling_MHz": {"r²SCAN": -31.6, "LAK": -33.9, "HSE06": -31.4}, "principal_values_MHz": {"r²SCAN": [-19.7, -19.8, -55.4], "LAK": [-22.6, -22.7, -56.4], "HSE06": [-19.0, -19.2, -56.0]}}, {"nucleus": "⁶⁷Zn of atom 62", "neighbours": "O at 2.03, 2.03, 2.03 and 2.18 Å; H at 1.81 Å; nearest metal Ga at 3.03 Å", "from_the_defect_Å": 1.81, "in_the_perfect_film": "O at 1.97, 1.97, 1.98 and 2.20 Å; nearest metal Ga at 3.05 Å", "moved_from_there_Å": 0.25, "spin_in_s,_p_and_d": {"r²SCAN": "0.002 0.013 0.043", "LAK": "0.002 0.012 0.044", "HSE06": "0.002 0.016 0.037"}, "isotropic_coupling_MHz": {"r²SCAN": 4.8, "LAK": 4.7, "HSE06": 2.9}, "principal_values_MHz": {"r²SCAN": [0.1, -4.8, 19.0], "LAK": [-0.1, -5.1, 19.3], "HSE06": [-2.4, -6.3, 17.4]}}, {"nucleus": "⁶⁷Zn of atom 55", "neighbours": "O at 1.92, 1.95, 2.01 and 2.07 Å; nearest metal Zn at 2.73 Å", "from_the_defect_Å": 4.29, "in_the_perfect_film": "O at 1.93, 1.94, 1.98 and 2.11 Å; nearest metal Zn at 2.72 Å", "moved_from_there_Å": 0.03, "spin_in_s,_p_and_d": {"r²SCAN": "-0.002 0.000 0.005", "LAK": "-0.002 -0.001 0.005", "HSE06": "-0.001 0.000 0.003"}, "isotropic_coupling_MHz": {"r²SCAN": -7.3, "LAK": -7.6, "HSE06": -6.0}, "principal_values_MHz": {"r²SCAN": [-6.4, -7.0, -8.5], "LAK": [-6.8, -7.3, -8.8], "HSE06": [-5.4, -6.0, -6.7]}}, {"nucleus": "⁶⁹Ga of atom 0", "neighbours": "O at 1.83, 1.84, 1.85 and 1.89 Å; nearest metal Zn at 3.00 Å", "from_the_defect_Å": 3.2, "in_the_perfect_film": "O at 1.83, 1.84, 1.84 and 1.89 Å; nearest metal Zn at 2.97 Å", "moved_from_there_Å": 0.03, "spin_in_s,_p_and_d": {"r²SCAN": "-0.001 -0.002 0.002", "LAK": "-0.002 -0.002 0.002", "HSE06": "-0.001 -0.001 0.001"}, "isotropic_coupling_MHz": {"r²SCAN": -24.3, "LAK": -30.4, "HSE06": -21.6}, "principal_values_MHz": {"r²SCAN": [-23.1, -24.3, -25.4], "LAK": [-29.0, -30.7, -31.4], "HSE06": [-20.7, -21.5, -22.5]}}], "ESR_pattern's_standard_deviation_mT": {"whole": {"r²SCAN": 12.9, "LAK": 12.8, "HSE06": 15.5}, "without_the_nucleus_that_adds_most": {"r²SCAN": 1.4, "LAK": 1.7, "HSE06": 1.2}}, "run_times": ["r²SCAN single point with spin, and hyperfine couplings, in VASP (163 atoms): 1,235 s on 16 vCPUs (Intel Xeon).", "LAK single point with spin, and hyperfine couplings, in VASP (163 atoms): 1,392 s on 16 vCPUs (AMD EPYC).", "HSE06 single point with spin, and hyperfine couplings, in VASP (163 atoms): 4,373 s on 32 vCPUs (AMD EPYC)."]}